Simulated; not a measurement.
{"formula": "Cu2O(SeO3)", "space_group": "P2_1/c", "property": "altermagnetism and spin splitting", "method": {"name": "r²SCAN+U (U = 3 eV on Cu)", "program": "dft", "known_error": "Its classing of a given order agreed with a second analysis for all 137 antiferromagnets in our tests, and r²SCAN overstated the largest splitting by 40% in the one metal that we set against photoemission (Yang et al., arXiv:2405.12575)."}, "notes": ["In the calculated order, spins are opposed in all of the Cu3–Cu3 pairs at 2.99 Å and in none of the Cu1–Cu3 pairs at 3.02 Å. An element's sites are numbered as they come in the structure. The real crystal's pattern can be another.", "A mean splitting is over a k-mesh with points where symmetry allows no splitting, which in our tests made it typically 5% too low, and can hide most of a small one.", "The search can miss an order that alternates from cell to cell, which would be no altermagnet. In our tests on 166 altermagnets that such a search had put below all other sorts of order, a missed one cut that lead by over 25% in a quarter of them, and lay below the altermagnet in two.", "The remaining notes are on the crystal's structure and ground state.", "In our tests on ten oxides and oxychlorides of divalent Cu, the gap in r²SCAN with a U missed measured ones by 0.4 eV on average, and was from 1.0 too narrow to 0.4 too wide.", "r²SCAN+U can choose the wrong magnetic order, or give one to a crystal that really has none."], "values": {"is_altermagnet": true, "largest_spin_moment_within_a_sphere_μB": 0.69, "wave_type": "d", "mean_splitting_in_the_top_1_eV_of_filled_states_eV": 0.024, "mean_splitting_in_the_bottom_1_eV_of_empty_states_eV": 0.013, "largest_splitting_in_those_filled_states_eV": 0.116, "is_clearly_below_other_sorts_of_order": true, "best_other_order_less_best_altermagnet_meV_per_magnetic_atom": 2.1}, "measured": ["Measured on Cu2OSeO3 (cubic chiral, P213): ordered moment 0.92 μB (for Cu, 20 K, neutron powder diffraction).", "Measured on Cu2OSeO3 (P213): ordered moment 0.61 μB (for Cu, total ordered moment per Cu, two-sublattice ferrimagnetic model, neutron powder diffraction)."], "structure": {"cell": {"a": 6.979, "b": 5.97, "c": 10.756, "beta": 127.98}, "sites": [["Cu", "2a", 0, 0, 0], ["Cu", "2b", 0.5, 0, 0], ["Cu", "4e", 0.0067, 0.2049, 0.2593], ["Se", "4e", 0.3332, 0.5768, 0.098], ["O", "4e", 0.0881, 0.563, 0.8991], ["O", "4e", 0.1528, 0.0315, 0.8997], ["O", "4e", 0.2376, 0.7161, 0.6572], ["O", "4e", 0.453, 0.2131, 0.4012]], "relaxed_in": "r²SCAN+U (U = 3 eV on Cu)", "starting_structure": "a calculated one from the Materials Project"}, "ground_state": {"method": "r²SCAN+U", "program": "dft", "energy_above_hull_meV_per_atom": 0, "magnetic_order": "antiferromagnetic"}, "notes_on_the_results": {"notes": ["It is an altermagnet, of d-wave type. No translation or inversion takes one spin's atoms to the other's, but a twofold screw rotation does. So the two spins' bands are split, with a sign that changes across two surfaces through Γ. Of the orders that were searched, the best that isn't an altermagnet lies 2.1 meV per Cu higher.", "The splittings leave out spin–orbit coupling, and are between each band and the same band of the other spin at its k-point. The largest splitting found in the top 1 eV of the filled states is 0.12 eV, between −0.95 and −0.83 eV from the valence top, at a point near k = (0.3, 0.3, −0.5). Bands are paired in order of energy, which understates a splitting where they cross. Here k is in the reciprocal axes of the conventional cell."]}}